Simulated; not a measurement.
{"formula": "K2PO3F", "space_group": "Pnma", "property": "phonon spectrum", "method": {"name": "harmonic phonons by finite displacements in r²SCAN", "program": "The DFT code for the forces and phonopy 4.13 for the interpolation, with our own scripts for the force constants and sums", "known_error": "In our tests of r²SCAN on insulators without moments, the highest optical frequency at Γ, without any longitudinal shift, was typically 1.3% from the measured one (91 crystals) and the entropy at 298 K 1.2% (62), with nine in ten within about 6 and 4%, but one soft polar mode was 30% too low."}, "notes": ["The force constants are from frozen waves at 8 distinct wavevectors, on a superlattice that is at least 11 Å across.", "The LO–TO splitting is from Born charges and ε∞ found by perturbation theory with r²SCAN.", "The optical frequencies at Γ are without the shift of the longitudinal modes.", "The sums over the modes are given whether or not the crystal survives to each temperature, and leave out anharmonicity and thermal expansion.", "An instability between the calculated wavevectors could be missed, as could a weak one to a uniform strain.", "The Debye temperature is that of a Debye spectrum with the same mean frequency, and can lie far from the usual one, which rests on the sound waves.", "The dispersion's lines are in the reciprocal axes of the conventional cell, and run from Γ up to the wave that doubles the primitive cell. A point with * is interpolated, which is least sure for the lowest branches, and can make a real mode imaginary. At ζ = 0 the longitudinal modes have their shift for that direction.", "Wavevectors q are in the reciprocal axes of the conventional cell.", "The remaining notes are on the crystal's structure and ground state.", "The gap in r²SCAN is typically 20 to 30% too narrow, by our tests."], "caution": "Some of these results are doubtful; see the notes after them.", "values": {"has_imaginary_modes": null, "highest_frequency_cm-1": 1231, "optical_frequencies_at_gamma_cm-1": [31, 34, 50, 53, 58, 58, 70, 73, 80, 81, 84, 86, 90, 93, 94, 94, 98, 103, 104, 108, 108, 109, 111, 114, 116, 119, 120, 126, 135, 138, 143, 143, 146, 148, 149, 149, 152, 156, 158, 160, 161, 170, 179, 184, 190, 361, 363, 364, 364, 367, 371, 371, 374, 516, 519, 520, 520, 522, 522, 524, 525, 526, 528, 535, 535, 668, 682, 687, 701, 1002, 1004, 1009, 1010, 1157, 1158, 1168, 1169, 1172, 1173, 1175, 1209], "highest_longitudinal_frequency_at_gamma_cm-1": 1231, "frequencies_at_zone_boundary_cm-1": {"q = (1/2, 0, 0)": [23, 23, 44, 44, 50, 50, 52, 52, 76, 76, 82, 82, 84, 84, 95, 95, 101, 101, 102, 102, 108, 108, 109, 109, 112, 112, 113, 113, 114, 114, 125, 125, 138, 138, 143, 143, 148, 148, 154, 154, 154, 154, 156, 156, 184, 184, 202, 202, 364, 364, 365, 365, 366, 366, 373, 373, 517, 517, 522, 522, 524, 524, 524, 524, 524, 524, 532, 532, 692, 692, 717, 717, 1007, 1007, 1011, 1011, 1157, 1157, 1170, 1170, 1171, 1171, 1189, 1189], "q = (0, 1/2, 1/2)": [27, 27, 55, 55, 66, 66, 73, 73, 73, 73, 87, 87, 91, 91, 91, 91, 100, 100, 100, 100, 103, 103, 106, 106, 113, 113, 115, 115, 125, 125, 131, 131, 136, 136, 147, 147, 152, 152, 154, 154, 161, 161, 169, 169, 169, 169, 185, 185, 362, 362, 363, 363, 371, 371, 375, 375, 517, 517, 519, 519, 521, 521, 528, 528, 535, 535, 535, 535, 676, 676, 687, 687, 1005, 1005, 1005, 1005, 1156, 1156, 1162, 1162, 1181, 1181, 1226, 1226], "q = (0, 0, 1/2)": [27, 27, 39, 39, 55, 55, 59, 59, 75, 75, 76, 76, 81, 81, 83, 83, 92, 92, 93, 93, 98, 98, 103, 103, 111, 111, 116, 116, 117, 117, 133, 133, 139, 139, 144, 144, 147, 147, 154, 154, 161, 161, 169, 169, 175, 175, 206, 206, 362, 362, 365, 365, 370, 370, 371, 371, 518, 518, 521, 521, 522, 522, 527, 527, 530, 530, 536, 536, 674, 674, 696, 696, 1003, 1003, 1010, 1010, 1166, 1166, 1168, 1168, 1172, 1172, 1212, 1212], "q = (0, 1/2, 0)": [32, 32, 58, 58, 73, 73, 78, 78, 80, 80, 86, 86, 89, 89, 92, 92, 96, 96, 98, 98, 102, 102, 103, 103, 117, 117, 118, 118, 123, 123, 127, 127, 136, 136, 136, 136, 154, 154, 162, 162, 163, 163, 166, 166, 172, 172, 181, 181, 362, 362, 364, 364, 368, 368, 378, 378, 517, 517, 520, 520, 522, 522, 528, 528, 534, 534, 535, 535, 675, 675, 687, 687, 1004, 1004, 1006, 1006, 1160, 1160, 1161, 1161, 1180, 1180, 1224, 1224], "q = (1/2, 0, 1/2)": [38, 38, 45, 45, 62, 62, 66, 66, 67, 67, 74, 74, 81, 81, 98, 98, 99, 99, 104, 104, 107, 107, 108, 108, 112, 112, 113, 113, 116, 116, 125, 125, 132, 132, 139, 139, 154, 154, 154, 154, 154, 154, 157, 157, 189, 189, 196, 196, 365, 365, 365, 365, 366, 366, 372, 372, 518, 518, 519, 519, 524, 524, 524, 524, 528, 528, 531, 531, 698, 698, 704, 704, 1007, 1007, 1009, 1009, 1170, 1170, 1170, 1170, 1175, 1175, 1180, 1180], "q = (1/2, 1/2, 1/2)": [60, 60, 60, 60, 73, 73, 73, 73, 82, 82, 82, 82, 93, 93, 93, 93, 101, 101, 101, 101, 106, 106, 106, 106, 115, 115, 115, 115, 134, 134, 134, 134, 138, 138, 138, 138, 149, 149, 149, 149, 167, 167, 167, 167, 173, 173, 173, 173, 366, 366, 366, 366, 372, 372, 372, 372, 517, 517, 517, 517, 524, 524, 524, 524, 531, 531, 531, 531, 690, 690, 690, 690, 1005, 1005, 1005, 1005, 1159, 1159, 1159, 1159, 1200, 1200, 1200, 1200], "q = (1/2, 1/2, 0)": [70, 70, 70, 70, 75, 75, 75, 75, 82, 82, 82, 82, 93, 93, 93, 93, 94, 94, 94, 94, 110, 110, 110, 110, 115, 115, 115, 115, 126, 126, 126, 126, 138, 138, 138, 138, 153, 153, 153, 153, 165, 165, 165, 165, 175, 175, 175, 175, 365, 365, 365, 365, 373, 373, 373, 373, 517, 517, 517, 517, 525, 525, 525, 525, 531, 531, 531, 531, 690, 690, 690, 690, 1006, 1006, 1006, 1006, 1161, 1161, 1161, 1161, 1199, 1199, 1199, 1199]}, "dispersion_cm-1": {"(ζ, 0, 0)": {"ζ = 0": [0, 0, 0, 31, 34, 50, 53, 58, 58, 70, 73, 80, 81, 84, 86, 90, 93, 94, 94, 98, 103, 104, 108, 109, 109, 111, 114, 115, 119, 120, 126, 137, 138, 143, 143, 146, 148, 149, 151, 152, 156, 158, 160, 161, 179, 185, 190, 226, 361, 363, 364, 364, 367, 371, 371, 374, 519, 520, 520, 521, 522, 523, 524, 525, 526, 528, 535, 535, 682, 687, 701, 730, 1005, 1009, 1010, 1014, 1157, 1158, 1169, 1169, 1172, 1173, 1175, 1211], "ζ = 1/4*": [19, 23, 27, 41, 42, 49, 53, 57, 68, 72, 76, 77, 82, 86, 89, 90, 97, 97, 100, 100, 103, 105, 106, 109, 111, 113, 114, 115, 117, 120, 127, 132, 137, 142, 142, 143, 146, 148, 150, 151, 156, 158, 159, 159, 182, 188, 190, 218, 362, 363, 363, 367, 367, 368, 370, 375, 518, 519, 522, 522, 522, 523, 524, 525, 525, 527, 533, 534, 687, 690, 706, 727, 1005, 1008, 1011, 1013, 1157, 1157, 1169, 1169, 1171, 1173, 1178, 1204], "ζ = 1/2": [23, 23, 44, 44, 50, 50, 52, 52, 76, 76, 82, 82, 84, 84, 95, 95, 101, 101, 102, 102, 108, 108, 109, 109, 112, 112, 113, 113, 114, 114, 125, 125, 138, 138, 143, 143, 148, 148, 154, 154, 154, 154, 156, 156, 184, 184, 202, 202, 364, 364, 365, 365, 366, 366, 373, 373, 517, 517, 522, 522, 524, 524, 524, 524, 524, 524, 532, 532, 692, 692, 717, 717, 1007, 1007, 1011, 1011, 1157, 1157, 1170, 1170, 1171, 1171, 1189, 1189]}, "(0, ζ, 0)": {"ζ = 0": [0, 0, 0, 31, 34, 50, 53, 58, 58, 70, 73, 80, 81, 84, 86, 90, 93, 94, 94, 98, 103, 108, 109, 109, 111, 114, 115, 119, 120, 124, 126, 135, 138, 143, 143, 146, 148, 149, 149, 152, 156, 158, 160, 170, 179, 185, 190, 216, 361, 363, 364, 364, 367, 371, 371, 374, 516, 519, 520, 520, 522, 524, 525, 526, 528, 535, 535, 535, 668, 682, 687, 701, 1002, 1005, 1009, 1010, 1157, 1158, 1169, 1169, 1173, 1175, 1209, 1231], "ζ = 1/4*": [24, 34, 38, 50, 52, 58, 66, 75, 75, 76, 76, 82, 84, 88, 89, 91, 93, 94, 98, 98, 103, 106, 107, 107, 108, 112, 116, 123, 125, 126, 128, 128, 131, 139, 139, 141, 146, 149, 157, 160, 160, 161, 163, 168, 174, 182, 183, 204, 362, 363, 365, 365, 367, 368, 372, 378, 516, 519, 519, 519, 523, 523, 526, 527, 529, 535, 536, 537, 670, 682, 683, 696, 1002, 1005, 1007, 1009, 1156, 1158, 1169, 1169, 1175, 1175, 1213, 1230], "ζ = 1/2": [32, 32, 58, 58, 73, 73, 78, 78, 80, 80, 86, 86, 89, 89, 92, 92, 96, 96, 98, 98, 102, 102, 103, 103, 117, 117, 118, 118, 123, 123, 127, 127, 136, 136, 136, 136, 154, 154, 162, 162, 163, 163, 166, 166, 172, 172, 181, 181, 362, 362, 364, 364, 368, 368, 378, 378, 517, 517, 520, 520, 522, 522, 528, 528, 534, 534, 535, 535, 675, 675, 687, 687, 1004, 1004, 1006, 1006, 1160, 1160, 1161, 1161, 1180, 1180, 1224, 1224]}, "(0, 0, ζ)": {"ζ = 0": [0, 0, 0, 31, 34, 50, 53, 58, 58, 70, 73, 80, 81, 84, 86, 90, 93, 94, 94, 98, 103, 104, 109, 109, 111, 114, 115, 119, 120, 126, 133, 135, 138, 143, 143, 146, 148, 149, 149, 152, 156, 160, 161, 170, 176, 179, 190, 218, 361, 363, 364, 364, 367, 371, 371, 374, 516, 520, 520, 521, 521, 522, 525, 526, 528, 535, 535, 536, 668, 684, 687, 701, 1002, 1005, 1009, 1010, 1157, 1169, 1169, 1172, 1173, 1175, 1209, 1214], "ζ = 1/4*": [17, 20, 32, 40, 41, 53, 54, 56, 59, 69, 75, 79, 85, 85, 87, 89, 89, 91, 94, 96, 101, 102, 104, 107, 111, 114, 115, 117, 118, 125, 131, 134, 136, 140, 143, 146, 147, 148, 153, 154, 161, 161, 162, 171, 174, 178, 195, 215, 361, 362, 364, 365, 368, 371, 371, 373, 517, 519, 521, 521, 521, 522, 526, 527, 528, 533, 536, 536, 670, 679, 691, 699, 1002, 1004, 1009, 1010, 1159, 1168, 1169, 1172, 1172, 1173, 1210, 1214], "ζ = 1/2": [27, 27, 39, 39, 55, 55, 59, 59, 75, 75, 76, 76, 81, 81, 83, 83, 92, 92, 93, 93, 98, 98, 103, 103, 111, 111, 116, 116, 117, 117, 133, 133, 139, 139, 144, 144, 147, 147, 154, 154, 161, 161, 169, 169, 175, 175, 206, 206, 362, 362, 365, 365, 370, 370, 371, 371, 518, 518, 521, 521, 522, 522, 527, 527, 530, 530, 536, 536, 674, 674, 696, 696, 1003, 1003, 1010, 1010, 1166, 1166, 1168, 1168, 1172, 1172, 1212, 1212]}}, "density_of_states": {"bin_width_cm-1": 100, "percent_of_modes": [22, 34, 0, 10, 0, 14, 4, 1, 0, 0, 5, 8, 2]}, "mean_frequency_cm-1": 368, "mean_frequency_by_element_cm-1": {"K": 126, "P": 627, "O": 462, "F": 309}, "debye_temperature_of_the_mean_frequency_K": 705, "widest_gap_cm-1": 272, "branch_groups": [{"branches": 48, "range_cm-1": [0, 226], "kinetic_energy_percent": {"K": 50, "O": 30, "F": 12}}, {"branches": 8, "range_cm-1": [361, 379], "kinetic_energy_percent": {"O": 71, "F": 28}}, {"branches": 12, "range_cm-1": [514, 537], "kinetic_energy_percent": {"O": 63, "P": 19, "F": 18}}, {"branches": 4, "range_cm-1": [668, 730], "kinetic_energy_percent": {"P": 48, "F": 43}}, {"branches": 4, "range_cm-1": [1002, 1014], "kinetic_energy_percent": {"O": 92}}, {"branches": 8, "range_cm-1": [1156, 1231], "kinetic_energy_percent": {"O": 55, "P": 45}}], "zero_point_energy_meV_per_atom": 68.4, "vibrational_free_energy_meV_per_atom": {"50 K": 68, "100 K": 64, "200 K": 48, "298 K": 25, "600 K": -84, "1000 K": -282}, "vibrational_entropy_J_per_K_mol_atoms": {"50 K": 3.6, "100 K": 10.1, "200 K": 19.8, "298 K": 26.8, "600 K": 41.4, "1000 K": 53.2}, "isochoric_heat_capacity_J_per_K_mol_atoms": {"50 K": 6.7, "100 K": 11.8, "200 K": 16.3, "298 K": 18.8, "600 K": 22.5, "1000 K": 23.9}, "isochoric_specific_heat_at_298_K_J_per_g_K": 0.749, "mean_on_site_force_constant_N_per_m": {"K": 41, "P": 1050, "O": 341, "F": 165}, "rms_displacement_along_one_axis_at_298_K_Å": null, "rms_displacement_along_one_axis_at_0_K_Å": null, "rms_displacement_by_axis_at_298_K_Å": null}, "structure": {"cell": {"a": 7.554, "b": 5.935, "c": 10.075}, "sites": [["K", "4c", 0.0121, 0.25, 0.2196], ["K", "4c", 0.1724, 0.25, 0.5734], ["P", "4c", 0.2366, 0.25, 0.9118], ["O", "4c", 0.3205, 0.25, 0.048], ["O", "8d", 0.2381, 0.5356, 0.334], ["F", "4c", 0.0232, 0.25, 0.9443]], "relaxed_in": "r²SCAN", "starting_structure": "a calculated one from the Materials Project"}, "ground_state": {"method": "r²SCAN", "program": "dft", "energy_above_hull_meV_per_atom": 0, "magnetic_order": "none"}, "notes_on_the_results": {"notes": ["The zone's boundary is listed only where a wave doubles the cell. The softest mode there has 54% of its kinetic energy on O, 27% on K and 12% on F. O moves furthest.", "A mode at Γ or on the zone's boundary is too soft, beside the calculation's noise, to be sure of its frequency or that it's real, so the displacements are unsettled and may be far off, and the sums at 50 to 200 K are less sure than the rest."]}, "run_times": {"this_property": ["r²SCAN single point (28 atoms, 32 k-points): 18 s on 4 vCPUs (AMD EPYC).", "r²SCAN single point, 109 runs: from 7 s (28 atoms, 32 k-points) to 26 s (56 atoms, 16 k-points) on 16 vCPUs (AMD EPYC), summing to 33 min.", "r²SCAN DFPT permittivity and Born charges with their ground state (28 atoms, 24 k-points, further k-points of its own for the field's response): 22 s on 16 vCPUs (AMD EPYC).", "phonopy, phonon spectrum and thermal properties from given force constants (28 atoms): 6 s on 4 vCPUs (AMD EPYC).", "phonopy, phonon density of states from given force constants (28 atoms): 3 s on 4 vCPUs (AMD EPYC).", "phonopy, phonon dispersion from given force constants (28 atoms): 2 s on 4 vCPUs (AMD EPYC).", "Together these used 8.9 vCPU-hours."]}}